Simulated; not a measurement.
{"formula": "Cs6WP4", "space_group": "P6_3mc", "property": "orbital make-up of the electronic states", "method": {"name": "r²SCAN+rVV10, with Löwdin's projections of the states", "program": "our DFT code", "known_error": "In our tests on 61 crystals, our DFT code and VASP agreed within 0.05 eV on a centre and 1 point on a share nine times in ten, but another choice of orbitals often changes a share by 10 to 60% of itself, and typically moves a centre by 0.1 eV, or by 0.3 for an early metal's d and 0.7 for a metal's p."}, "notes": ["Our DFT code projects the states on free atoms' orbitals, made orthogonal by Löwdin's method, and our own script averages over energy, so counts and shares are approximate.", "A shell's centre is the mean energy of the middle 80% of its filled states, over all its element's atoms, and its marks are the means around their 10% and 90% points. Its count includes its share of the bonds, so a formally empty shell has one too.", "Energies are from the valence-band top, and states are counted down to −17 eV. A shell may have gaps between its marks, so its centre is a mean and needn't be a level. Weight in a distant band can pull a mark far out, and the centre too.", "The shares of the highest filled and the lowest empty state are means over any states that are degenerate with them. Those within 0.3 eV can differ, since a flatter band nearby can outweigh that state.", "The empty d shell of Cs isn't projected on, so the other atoms' shares take in part of that weight.", "These states are calculated without spin–orbit coupling, which would split Cs 5p and W 5d."], "caution": "Some of these results are doubtful; see the notes after them.", "structure": {"cell": {"a": 10.654, "c": 8.671}, "sites": [["Cs", "6c", 0.1454, 0.8546, 0], ["Cs", "6c", 0.4623, 0.5377, 0.3095], ["W", "2b", "1/3", "2/3", 0.7097], ["P", "2b", "1/3", "2/3", 0.9756], ["P", "6c", 0.2139, 0.7861, 0.6261]], "relaxed_in": "r²SCAN+rVV10", "starting_structure": "a calculated one from the Alexandria database"}, "values": {"filled_shells": {"Cs 5p": {"electrons_per_atom": 5.9, "centre_eV": -9.79, "lower_mark_eV": -10.5, "upper_mark_eV": -9.0}, "W 5d": {"electrons_per_atom": 4.8, "centre_eV": null, "lower_mark_eV": null, "upper_mark_eV": -2.3}, "P 3p": {"electrons_per_atom": 4.3, "centre_eV": -1.57, "lower_mark_eV": -2.8, "upper_mark_eV": -0.4}}, "shares_within_0.3_eV_of_the_valence_band_top_percent": {"P 3p": 92, "the rest": 8}, "shares_within_0.3_eV_of_the_conduction_band_bottom_percent": {"W 5d": 12, "P 3p": 4, "the rest": 84}, "shares_of_the_highest_filled_state_percent": {"P 3p": 95, "the rest": 5}, "shares_of_the_lowest_empty_state_percent": {"W 5d": 14, "P 3p": 1, "the rest": 85}}, "ground_state": {"method": "r²SCAN+rVV10", "program": "our DFT code", "energy_above_hull_meV_per_atom": 0, "magnetic_order": "none"}, "notes_on_the_results": {"notes": ["Part of W 5d lies far down, among the s bands, which pull its lower mark down to −6.3 eV, and can pull its centre too, which comes out at −2.53 eV, so neither is given as a value.", "The highest energy at which Cs 5p holds most of the states is −8.93 eV, with no empty range between that and the next filled states.", "The rest of the states lies in shells that aren't named, such as most elements' outer s, or in no orbital, as between the atoms. At the conduction-band bottom it is so large that the named shells are a poor description. Most metals' empty p shells aren't projected on, so their neighbours' counts and shares take in part of that weight.", "The remaining notes are on the crystal's structure and ground state.", "At its size, the gap in r²SCAN+rVV10 is typically 20 to 40% too narrow, by our tests, and can be under half the real one."]}, "run_times": {"this_property": ["Our DFT code, r²SCAN+rVV10 single point with density of states (22 atoms, 4×4×4 k-mesh, 252-point k-mesh for the density of states): 67 s on 16 vCPUs (AMD EPYC)."]}}